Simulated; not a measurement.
{"formula": "Li2(BH4)(NH2)", "space_group": "R-3", "property": "band gap under pressure", "method": {"name": "r²SCAN, from cells of slightly less and more volume with the shape and atoms relaxed, at 0 K", "program": "dft", "known_error": "In our tests of r²SCAN on nine mostly stiff crystals without moments, the gap's dE/d ln V was on average 1.0 eV from the measured one and its dE/dP 7 meV per GPa, though a soft crystal's error per GPa can be many times that."}, "notes": ["The remaining notes are on the crystal's structure and ground state.", "The gap in r²SCAN is typically 20 to 30% too narrow, by our tests."], "caution": "Some of these results are doubtful; see the notes after them.", "values": {"gap_slope_with_pressure_meV_per_GPa": 10.3, "gap_slope_with_log_volume_eV": -0.14, "least_direct_gap_slope_with_log_volume_eV": -0.08, "hydrostatic_bulk_modulus_GPa": 14.1}, "structure": {"cell": {"a": 14.282, "c": 8.998}, "sites": [["Li", "18f", 0.0316, 0.1483, 0.0831], ["Li", "18f", 0.0455, 0.6045, 0.8872], ["B", "18f", 0.0094, 0.4198, 0.844], ["N", "18f", 0.0292, 0.1566, 0.8537], ["H", "18f", 0.0082, 0.7249, 0.8898], ["H", "18f", 0.0096, 0.5253, 0.2412], ["H", "18f", 0.0141, 0.7568, 0.4412], ["H", "18f", 0.0366, 0.1309, 0.7508], ["H", "18f", 0.0679, 0.4745, 0.946], ["H", "18f", 0.0892, 0.2357, 0.8526]], "relaxed_in": "r²SCAN", "starting_structure": "a calculated one from the Materials Project"}, "ground_state": {"method": "r²SCAN", "program": "dft", "energy_above_hull_meV_per_atom": 17, "band_gap_eV": 4.8, "magnetic_order": "none"}, "notes_on_the_results": {"notes": ["With 2% less and more volume (steps of 0.02 in ln V), and the shape and atoms relaxed, the pressure changes by +0.29 and −0.27 GPa, which is a bulk modulus of 14.1 GPa. Each 1% of volume changes a by 0.16% and c by 0.67%.", "The r²SCAN gap changes by +4 meV when squeezed and by −2 meV when stretched, so dE/d ln V is −0.14 eV and dE/dP is 10.3 meV per GPa.", "The least direct gap changes by +3 meV when squeezed and by −1 meV when stretched, so its dE/d ln V is −0.08 eV and its dE/dP is 5.9 meV per GPa. The two sides differ, so that slope is rough.", "A slope of under 1 eV in the volume is within the method's error, so even its sign is unsure."]}, "run_times": {"this_property": ["r²SCAN relaxation in a fixed cell, 5 runs (60 atoms, 80 k-points): from 11 s (3 steps) to 27 s (7 steps) on 16 vCPUs (AMD EPYC), summing to 83 s.", "r²SCAN single point with band energies, 3 runs (60 atoms, 3×3×3 k-mesh): from 8 s (bands at 12 k-points) to 9 s (bands at 11 k-points) on 16 vCPUs (AMD EPYC), summing to 25 s.", "Together these used 29 vCPU-minutes."]}}